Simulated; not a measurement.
{"formula": "Ag2CdSiS4", "space_group": "Pmn2_1", "property": "core-level shift in X-ray photoemission", "of": {"line": "Si 2p", "reference": "silicon, in space group 227"}, "method": {"name": "r²SCAN without spin–orbit coupling, with a core electron taken out of one atom in a supercell of 32 atoms, and the valence electrons relaxed (ΔSCF). Our own script subtracts the reference crystal's result", "program": "VASP 6.6.1, with our DFT code and pydefect 0.10.1 for a charged supercell's images", "known_error": "In our tests on 31 lines of mostly covalent crystals with a gap and no oxygen or halogen, it missed the measured shifts by 0.3 eV on average, usually too high, and by about 0.9 in diamond, AlN and ZnS, while in ionic oxides most shifts were about 1 eV too high."}, "notes": ["The hole leaves the supercell charged. The screening part includes a correction of +0.40 eV for its periodic images, with the electrons' permittivity of 5.6 to 6.0 that our DFT code gives in r²SCAN.", "Counted from the valence band's top, as the known error's measurements of such crystals are too, a shift tells as much of that top as of the atom's charge. Counted from the Fermi level, as most spectra are, the line would lie higher by up to that top's real distance from the conduction band. The top is r²SCAN's, whose error differs between kinds of state, so a small shift between two crystals with unlike tops may be the functional's.", "The reference is counted from its valence band's top, so the shift is higher than it would be from its Fermi level, by up to its gap. The reference's hole is corrected for its periodic images, and that is subtracted with it.", "A positive shift is a higher binding energy than the reference's. The initial-state part is from the level's depth in the ground state, and the screening part is positive where the hole is screened less well than in the reference. Satellites, vibrations and surfaces are left out.", "The level's depth is from the crystal's own cell, and the screening part from two runs of the supercell with the same settings, with the hole and without. There the hole's atom is a species of its own, and the others may have softer PAW files.", "The reference was calculated at its measured structure.", "The remaining notes are on the crystal's structure and ground state.", "r²SCAN puts Cu's and Ag's filled d levels too high, so such a compound's gap is typically 0.6 to 1.1 eV too narrow, and can close."], "values": {"binding_energy_from_the_valence_band_top_eV": 100.76, "binding_energy_shift_eV": 1.97, "initial_state_part_eV": 1.41, "screening_part_eV": 0.56, "counted_from": "the valence band's top", "reference_counted_from": "the valence band's top"}, "structure": {"cell": {"a": 7.649, "b": 7.043, "c": 6.607}, "sites": [["Ag", "4b", 0.2397, 0.1732, 0], ["Cd", "2a", 0, 0.3631, 0.4813], ["Si", "2a", 0, 0.6766, 0.9833], ["S", "2a", 0, 0.3945, 0.8677], ["S", "2a", 0, 0.6814, 0.3056], ["S", "4b", 0.2263, 0.828, 0.8799]], "relaxed_in": "r²SCAN", "starting_structure": "a calculated one from the Materials Cloud three-dimensional crystals database, as copied in the data set Massive Atomic Diversity"}, "ground_state": {"method": "r²SCAN", "program": "our DFT code", "energy_above_hull_meV_per_atom": 0, "magnetic_order": "none"}, "run_times": {"this_property": ["Our DFT code, r²SCAN DFPT permittivity and Born charges with their ground state (16 atoms, 54 k-points, 54-point k-mesh for the density and further k-points of its own for the field's response): 47 s on 16 vCPUs (AMD EPYC).", "Our DFT code, r²SCAN DFPT permittivity and Born charges with their ground state (2 atoms, 9×9×9 k-mesh, 9×9×9 k-mesh for the density and further k-points of its own for the field's response): 3 s on 4 vCPUs (AMD EPYC).", "pydefect, image-charge correction, 2 runs: 2 s each on 4 vCPUs (AMD EPYC).", "Its runs, timed or not, include those on its reference."]}}